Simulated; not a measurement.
{"material": "amorphous Ge₂₈Ga₂₆Se₄₆", "family": "selector and phase-change alloys", "design": {"base": "Se", "second": "Ge", "second_percent": 28, "third": "Ga", "third_percent": 26, "fourth": null, "fourth_percent": 0}, "nominal_atomic_percent": {"Ga": 26.0, "Ge": 28.0, "Se": 46.0}, "method": "One cell of this glass, which learned potentials quenched from the melt and DFT then relaxed. One cell's values scatter about the glass's. The melts were cooled under a load, which was chosen to bring six trial glasses near their measured densities. So fast a quench leaves more disorder than a real glass has, and the composition may really crystallise or unmix. VASP then calculated the cells in r²SCAN+rVV10 at one k-point, without spin. A cell counts as relaxed if no force is over 0.15 eV/Å. A learned potential proposes how the ions follow a strain or a field, and directions in which it slides are pinned. That can leave one cell's modulus a fifth too high. The moduli are Voigt's averages, an upper bound. Neighbours are counted within 0.4 Å of the sum of their covalent radii but not across four-membered rings, and their means are over the atoms. The mean bond length averages each kind of bond's median. The formation energy is from the elements' crystals and molecules, whose runs had their own cutoff and k-meshes, with no correction. The electrons' responses are plain r²SCAN's. The spectrum is of independent electrons on a finer mesh, with the empty bands raised by HSE06's shift. Tauc's line is fitted where α is 100,000 to 400,000 per cm. The index is at 1550 nm, from that spectrum alone. The index leaves out the defects' absorption, below the Tauc gap or under 0.25 eV in r²SCAN. A nearly gapless cell's index can be a fifth from the others'.", "check_against_measurements": {"summary": "Against measurements on chalcogenide films and glasses, this method's mean error, and its root-mean-square error in a change, were: density 3% low and 4% (32 cases, and 1 with no value); Young's modulus 14% low and 20% (32 cases); index 7% high and 11% (18 cases); dielectric constant κ 4% high and 24% (8 cases, and 2 with no value); Tauc gap 22% low and 29% (27 cases). Over amorphous materials of all sorts, they were 1% high and 2% for 50 bond lengths, and 1% high and 13% for 53 coordination numbers. Between like materials the Tauc gap did no better than predicting no change. There were too few cases to judge dielectric constant κ. No formation energy or thermal conductivity was compared.", "properties": {"density": {"bar": "met", "least_change_taken_as_resolved": "10%"}, "Young's modulus": {"bar": "missed, with an error in a change of 20%, against a bar of 13% and 44% for predicting no change", "least_change_taken_as_resolved": "22%"}, "refractive index": {"bar": "missed, with an error in a change of 11%, against a bar of 3.5% and 22% for predicting no change", "least_change_taken_as_resolved": "13%"}, "mean bond length": {"bar": "missed, with an error in a change of 2.7% among films, against a bar of 2% and 22% for predicting no change", "least_change_taken_as_resolved": "4%"}, "mean coordination number": {"bar": "missed, with an error in a change of 13% (15% among films), against a bar of 10% and 69% for predicting no change", "least_change_taken_as_resolved": "17%"}}, "failed": {"Tauc gap, between like materials": "an error in a change of 29%, against a bar of 9% and 24% for predicting no change"}}, "atoms_in_the_cell": {"Ga": 26, "Ge": 28, "Se": 46}, "density_g_per_cm3": 4.872, "youngs_modulus_gpa": 42.546, "mean_coordination": 3.3, "mean_bond_length_angstrom": 2.471, "formation_energy_ev_per_atom": -0.308, "static_dielectric_constant": 16.773, "refractive_index": 3.304, "tauc_gap_ev": 1.017, "bulk_modulus_gpa": 30.249, "shear_modulus_gpa": 16.809, "electronic_dielectric_constant": 9.84, "hse06_gap_between_levels_at_gamma_ev": 1.222, "failures": [], "structure_from_the_learned_potential": {"cubic_cell_side_angstrom": 13.677, "positions_angstrom": {"Ga": [[1.299, 13.375, 8.449], [4.77, 8.386, 9.705], [10.493, 13.05, 7.496], [7.333, 6.98, 0.926], [3.483, 0.182, 1.137], [12.609, 5.654, 1.19], [6.206, 12.503, 5.885], [8.754, 1.353, 5.327], [4.099, 6.942, 12.833], [3.466, 9.653, 5.987], [6.332, 2.02, 3.341], [7.645, 9.281, 6.488], [10.878, 7.152, 1.897], [4.41, 4.99, 4.555], [1.055, 12.901, 3.619], [7.81, 11.55, 11.516], [2.086, 4.235, 7.597], [8.989, 10.165, 1.826], [5.862, 9.947, 1.182], [4.249, 3.929, 0.799], [11.88, 4.957, 8.437], [6.892, 0.109, 8.617], [11.047, 9.497, 12.16], [5.395, 6.099, 7.731], [5.35, 2.343, 6.936], [0.235, 9.217, 4.468]], "Ge": [[0.728, 5.659, 13.137], [13.153, 11.897, 9.347], [1.476, 1.316, 0.334], [9.684, 8.967, 5.197], [8.751, 4.997, 5.648], [8.584, 4.842, 0.971], [2.758, 10.556, 10.731], [3.554, 10.691, 1.457], [11.586, 2.887, 9.986], [13.357, 12.137, 11.785], [12.078, 6.041, 4.869], [11.654, 12.687, 1.604], [11.148, 8.712, 7.179], [0.953, 10.139, 12.417], [10.741, 3.155, 12.374], [11.124, 10.895, 8.471], [9.562, 10.186, 10.304], [9.824, 6.759, 4.127], [10.596, 10.863, 3.645], [0.288, 2.542, 10.397], [7.739, 9.038, 8.97], [13.015, 1.21, 1.53], [0.92, 0.583, 11.735], [7.245, 3.588, 12.937], [1.299, 9.527, 1.131], [1.713, 4.592, 10.971], [8.091, 2.11, 11.011], [2.03, 11.443, 7.027]], "Se": [[0.831, 2.081, 8.005], [4.419, 3.929, 8.539], [6.357, 6.156, 5.575], [9.655, 8.433, 0.194], [11.192, 11.986, 12.821], [6.595, 0.05, 10.97], [2.917, 7.667, 10.919], [0.286, 1.461, 3.76], [2.297, 5.371, 5.544], [5.721, 10.261, 5.238], [8.429, 3.202, 3.782], [7.517, 11.634, 0.368], [0.369, 12.043, 1.498], [10.705, 0.628, 9.607], [2.339, 6.982, 0.754], [13.107, 8.395, 11.697], [6.727, 6.824, 9.655], [11.733, 3.343, 0.951], [9.316, 1.386, 13.017], [2.514, 8.707, 4.021], [11.895, 4.078, 6.206], [3.995, 12.153, 13.239], [1.868, 3.663, 0.811], [8.082, 12.067, 7.413], [4.938, 4.694, 12.311], [0.615, 5.662, 8.965], [10.921, 0.563, 5.523], [4.435, 2.526, 4.724], [5.452, 1.767, 1.093], [1.071, 10.048, 8.798], [0.114, 11.501, 5.448], [6.036, 8.335, 12.985], [5.147, 5.478, 2.355], [5.928, 10.463, 9.82], [13.251, 7.771, 6.33], [4.715, 0.005, 7.422], [12.239, 9.235, 2.685], [2.724, 13.355, 10.415], [7.189, 8.628, 2.752], [7.28, 13.519, 3.988], [3.493, 12.534, 3.248], [7.717, 2.183, 7.476], [9.314, 5.12, 12.238], [10.504, 6.956, 8.727], [3.647, 7.826, 7.631], [0.051, 5.42, 3.298]]}}, "structure_relaxed_by_dft": {"cubic_cell_side_angstrom": 13.66, "positions_angstrom": {"Ga": [[1.277, 13.362, 8.433], [4.725, 8.313, 9.679], [10.473, 13.02, 7.502], [7.407, 7.079, 0.767], [3.497, 0.2, 1.134], [12.632, 5.725, 1.133], [6.239, 12.428, 5.902], [8.779, 1.305, 5.352], [4.117, 6.936, 12.794], [3.442, 9.634, 5.976], [6.39, 1.991, 3.341], [7.462, 8.791, 6.312], [10.939, 7.236, 1.869], [4.44, 5.057, 4.524], [1.015, 12.918, 3.616], [7.677, 11.473, 11.464], [2.074, 4.186, 7.563], [8.916, 10.22, 1.862], [5.795, 9.945, 1.181], [4.308, 3.919, 0.813], [11.856, 4.933, 8.424], [6.907, 0.104, 8.613], [11.025, 9.528, 12.094], [5.418, 6.049, 7.747], [5.357, 2.317, 6.899], [0.177, 9.291, 4.459]], "Ge": [[0.799, 5.572, 13.133], [13.179, 11.82, 9.368], [1.472, 1.323, 0.353], [9.613, 8.883, 5.182], [8.99, 4.93, 5.642], [8.573, 4.926, 1.043], [2.813, 10.62, 10.798], [3.467, 10.655, 1.435], [11.551, 2.867, 10.003], [13.339, 12.11, 11.799], [12.125, 6.13, 4.821], [11.536, 12.652, 1.62], [11.072, 8.673, 7.191], [0.971, 10.131, 12.417], [10.76, 3.114, 12.44], [11.127, 10.87, 8.489], [9.486, 10.134, 10.254], [9.852, 6.728, 4.042], [10.446, 10.895, 3.775], [0.267, 2.555, 10.404], [7.681, 8.962, 8.83], [12.979, 1.217, 1.558], [0.905, 0.598, 11.722], [7.275, 3.692, 12.937], [1.213, 9.445, 1.144], [1.766, 4.567, 10.913], [8.137, 2.064, 11.045], [2.043, 11.42, 7.033]], "Se": [[0.752, 2.087, 7.973], [4.399, 3.894, 8.512], [6.473, 6.182, 5.63], [9.65, 8.513, 0.21], [11.116, 11.976, 12.73], [6.563, 0.05, 10.967], [2.874, 7.686, 10.927], [0.353, 1.538, 3.76], [2.28, 5.275, 5.48], [5.688, 10.205, 5.216], [8.522, 3.113, 3.758], [7.448, 11.662, 0.346], [0.262, 12.032, 1.536], [10.586, 0.63, 9.626], [2.384, 6.984, 0.759], [13.06, 8.408, 11.669], [6.711, 6.785, 9.694], [11.717, 3.396, 1.019], [9.289, 1.375, 13.107], [2.443, 8.714, 4.025], [11.88, 4.128, 6.142], [3.946, 12.14, 13.201], [1.906, 3.65, 0.892], [8.086, 12.042, 7.454], [4.934, 4.675, 12.259], [0.596, 5.663, 8.903], [10.98, 0.603, 5.586], [4.489, 2.567, 4.69], [5.503, 1.749, 1.081], [1.121, 10.008, 8.829], [0.084, 11.541, 5.477], [6.004, 8.415, 12.894], [5.276, 5.467, 2.346], [5.86, 10.411, 9.657], [13.217, 7.823, 6.352], [4.722, 13.645, 7.398], [12.141, 9.33, 2.7], [2.738, 13.423, 10.379], [7.143, 8.591, 2.699], [7.313, 13.45, 4.0], [3.452, 12.499, 3.218], [7.713, 2.186, 7.488], [9.403, 5.132, 12.272], [10.479, 6.92, 8.784], [3.647, 7.742, 7.58], [0.101, 5.495, 3.246]]}}, "run_times": ["melt and quench on a learned NEP in LAMMPS, and an anneal on PET-MAD-S 1.6, 6 runs (100 atoms): 1,134 to 1,376 s each on 4 vCPUs (AMD EPYC).", "r²SCAN+rVV10 relaxation in VASP, 6 runs (100 atoms): 619 to 1,155 s each on 16 vCPUs (AMD EPYC, Intel Xeon).", "r²SCAN response to a field in VASP, 3 runs (100 atoms): 1,543 to 2,478 s each on 16 vCPUs (AMD EPYC).", "r²SCAN+rVV10 force constants in VASP, 3 runs (100 atoms): 629 to 851 s each on 16 vCPUs (AMD EPYC).", "r²SCAN+rVV10 elastic constants in VASP, 6 runs (100 atoms): 654 to 1,110 s each on 16 vCPUs (AMD EPYC, Intel Xeon).", "HSE06 levels in VASP, 4 runs (100 atoms): 163 to 248 s each on 16 vCPUs (AMD EPYC).", "r²SCAN optical spectrum in VASP, 4 runs (100 atoms): 408 to 482 s each on 16 vCPUs (AMD EPYC, Intel Xeon).", "r²SCAN response to a field in VASP, with no result: 8,606 s on 16 vCPUs (AMD EPYC)."]}